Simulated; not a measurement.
{"formula": "C2H14CuF8N2O4V2", "space_group": "P-1", "property": "Bader charges", "method": {"name": "r²SCAN+U+rVV10 (U = 1 eV on V), with Bader's analysis of the density", "program": "our DFT code", "known_error": "In our tests on over 100 crystals, our DFT code's and VASP's mean charges of an element differed by 0.01 e in the median, and by about 0.3 e at most, in perchlorates, where our DFT code's match a calculation with all the electrons."}, "notes": ["Sites are numbered by element in the order of the structure's list, and are given only where an element's atoms differ by 0.05 e or more.", "A Bader charge is not an oxidation state: in a salt it's usually smaller, and in an alloy it also counts how the atoms share the space.", "Our own script averages the atoms' charges, and gives any maximum of the density on a bond between two like atoms of a non-metal or metalloid to those atoms.", "The remaining notes are on the crystal's structure and ground state.", "r²SCAN binds monovalent Cu in oxides too weakly against divalent Cu and the metal, by about 0.1 eV for each Cu atom in our test against measurement. So it makes Cu₂O unstable against CuO and Cu, though the real one is stable.", "r²SCAN+U+rVV10 can choose the wrong magnetic order, or give one to a crystal that really has none."], "caution": "The crystal's structure or ground state is in some doubt; see the notes after the results.", "structure": {"cell": {"a": 6.631, "b": 6.742, "c": 7.341, "alpha": 82.57, "beta": 67.08, "gamma": 72.39}, "sites": [["N", "2i", 0.0937, 0.4704, 0.2268], ["H", "2i", 0.0317, 0.4069, 0.7974], ["H", "2i", 0.1222, 0.6508, 0.5216], ["H", "2i", 0.1219, 0.3485, 0.1419], ["H", "2i", 0.1664, 0.2799, 0.4547], ["H", "2i", 0.2441, 0.5117, 0.1815], ["H", "2i", 0.2516, 0.8373, 0.6712], ["H", "2i", 0.3164, 0.6766, 0.8288], ["Cu", "1a", 0, 0, 0], ["V", "2i", 0.4491, 0.85, 0.2026], ["C", "2i", 0.0262, 0.407, 0.4384], ["O", "2i", 0.1878, 0.7825, 0.8082], ["O", "2i", 0.3592, 0.884, 0.4368], ["F", "2i", 0.1557, 0.8816, 0.1819], ["F", "2i", 0.2262, 0.2189, 0.8688], ["F", "2i", 0.4469, 0.1362, 0.1156], ["F", "2i", 0.492, 0.5603, 0.179]], "relaxed_in": "r²SCAN+U+rVV10 (U = 1 eV on V)", "starting_structure": "a measured one from the Crystallography Open Database"}, "values": {"mean_charges_e": {"N": -1.15, "H": 0.43, "Cu": 1.38, "V": 2.25, "C": 0.3, "O": -1.06, "F": -0.75}, "charges_of_unlike_sites_e": {"H1": 0.51, "H2": 0.09, "H3": 0.5, "H4": 0.1, "H5": 0.52, "H6": 0.66, "H7": 0.66, "O1": -1.23, "O2": -0.89}, "mean_basin_volumes_Å3": {"N": 11.8, "H": 3.1, "Cu": 9.0, "V": 7.2, "C": 8.0, "O": 16.9, "F": 13.8}}, "ground_state": {"method": "r²SCAN+U+rVV10", "program": "our DFT code", "energy_above_hull_meV_per_atom": 83, "magnetic_order": "ferrimagnetic", "kind_of_order_is_decided_in_this_method": false}, "notes_on_the_results": {"notes": ["The remaining notes are on the crystal's structure and ground state.", "The magnetic order is undecided, since the lowest states are too close to rank with confidence.", "The crystal has moments on Cu, which has no U, and in our tests on such compounds the gap in r²SCAN+U+rVV10 was typically a third of HSE06's."]}, "run_times": {"this_property": ["Our DFT code, r²SCAN+U+rVV10 single point with Bader charges (33 atoms, 140 k-points, spin-polarised): 75 s on 16 vCPUs (AMD EPYC)."]}}